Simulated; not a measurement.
{"formula": "Ni2O(PO4)", "space_group": "I4_1/amd", "property": "surface energy and work function", "of": {"face": "(0 0 1)", "termination": "half a plane of Ni, with 2 O at 0.65 Å beneath it as cut"}, "method": {"name": "r²SCAN on a slab", "program": "dft", "known_error": "In our r²SCAN tests on four faces of Fe and Ni, work functions were 0.25 to 1.0 eV too low, and Fe's mean surface energy matched measurement; other magnets' are untested."}, "notes": ["The slab was started in the crystal's magnetic order, and no other was tried at the face.", "The surface stress is rough: in our test on one face of a metal, it went from 0.8 to 1.9 N/m with the mesh and the thickness.", "The moments are sizes, for each element's outermost atoms, however deep those lie. Each is within a sphere whose radius is about 0.4 of its atom's shortest bond, so a change in that bond at the face changes the value by that alone.", "The cut leaves half of one plane on each side, and a face that ends in a whole plane can have very different values.", "The cut breaks 21.5 Ni–O (1.98 to 2.00 Å) bonds per nm², for the two new faces together.", "The slab's atoms weren't shaken in DFT, so any distortion that orders the orbitals at the face may have been missed. In our tests with a U on six faces whose ions have a choice of orbitals, shaking lowered two surface energies, by 12 and 23%.", "The slab is bare and stoichiometric. A learned potential (PET-OMat) chose its cut and starting positions, from which r²SCAN relaxed it. A reconstruction may have been missed, and no other thickness was tried.", "The remaining notes are on the crystal's structure and ground state.", "Without a U, r²SCAN can turn an insulating oxide or halide with moments into a metal.", "r²SCAN can give a metal moments that are too large, or that the real one lacks, and can choose the wrong order."], "caution": "Some of these results are doubtful; see the notes after them.", "structure": {"origin_choice": 2, "cell": {"a": 5.288, "c": 11.772}, "sites": [["Ni", "8c", 0, 0, 0], ["P", "4b", 0, 0.25, 0.375], ["O", "4a", 0, 0.75, 0.125], ["O", "16h", 0, 0.0051, 0.3054]], "relaxed_in": "r²SCAN", "starting_structure": "a calculated one from the Materials Project", "slab": {"atoms": 32, "thickness_A": 11.8, "surface_cell": {"a": 5.29, "b": 5.29, "gamma": 90.0}}}, "values": {"surface_energy_J_per_m2": 1.03, "work_function_eV": null, "tensile_surface_stress_averaged_over_directions_N_per_m": 0.3, "outer_atoms_move_out_from_slab_middle_A": {"Ni": -0.52}, "moment_within_spheres_of_topmost_atoms_μB": {"Ni": 1.56}, "their_moment_within_spheres_in_the_crystal_μB": {"Ni": 1.4}}, "ground_state": {"method": "r²SCAN", "program": "dft", "energy_above_hull_meV_per_atom": 0, "magnetic_order": "antiferromagnetic", "kind_of_order_is_decided_in_this_method": false}, "notes_on_the_results": {"notes": ["The crystal has next to no gap, but the slab has one of 0.29 eV, and its Fermi level is taken at the middle of that. So its levels are unreliable, and aren't given as values.", "In r²SCAN+U (U = 2.4 eV on Ni) the crystal is a metal. Here it's relaxed and cut without the U, which our slabs keep only for closed shells, or for magnets with a clear gap. The slab's d or f electrons may still have settled in other orbitals than the crystal's, which isn't checked directly.", "The remaining notes are on the crystal's structure and ground state.", "The magnetic order is undecided, since the lowest states are too close to rank with confidence."]}, "run_times": {"this_property": ["The learned potential PET-OMat, first guess at the structure, which DFT may not use (16 atoms): 9 s on 4 vCPUs (AMD EPYC).", "The learned potential PET-OMat, screening and relaxations of candidate slabs, 3 runs (at most 96 atoms): from 87 s (1 face) to 9.4 min (12 faces) on 16 vCPUs (AMD EPYC), summing to 15 min.", "r²SCAN relaxation in a fixed cell, 5 runs (spin-polarised, cell with vacuum): from 2.0 min (32 atoms, 49 k-points, 7 steps) to 13 min (64 atoms, 28 k-points, 11 steps) on 16 vCPUs, summing to 38 min.", "r²SCAN single point, 6 runs (spin-polarised): from 52 s (16 atoms, 1,386 k-points) to 21 min (64 atoms, 66 k-points, cell with vacuum) on 16 vCPUs, summing to 49 min.", "r²SCAN single point, 3 runs (spin-polarised): from 5 s (16 atoms, 1,232 k-points) to 9 s (32 atoms, 121 k-points, cell with vacuum) on one H100 GPU, summing to 20 s.", "r²SCAN single point with band energies (32 atoms, 121 k-points, bands at 38 k-points, spin-polarised, cell with vacuum): 3.8 min on 16 vCPUs (AMD EPYC).", "Together these used 28 vCPU-hours and 20 s of an H100.", "These runs were for 5 cuts of its faces together."]}}